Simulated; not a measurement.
{"formula": "Yb2AmTaO6", "space_group": "P2_1/c", "property": "Bader charges", "method": {"name": "r²SCAN, with Bader's analysis of the density", "program": "our DFT code", "known_error": "In our tests on over 100 crystals, our DFT code's and VASP's mean charges of an element differed by 0.01 e in the median, and by about 0.3 e at most, in perchlorates, where our DFT code's match a calculation with all the electrons."}, "notes": ["A Bader charge is not an oxidation state: in a salt it's usually smaller, and in an alloy it also counts how the atoms share the space.", "Our own script averages the atoms' charges, and gives any maximum of the density on a bond between two like atoms of a non-metal or metalloid to those atoms.", "Electrons between the atoms, as in an electride, count as an atom's unless the density has a maximum there.", "The values leave out spin–orbit coupling.", "The remaining notes are on the crystal's structure and ground state.", "Nearly all the compounds of Am from which the hull is built are copies of like elements' compounds, so a missing competing phase is likelier than usual.", "r²SCAN binds trivalent Yb too weakly, by about 0.6 eV for each Yb atom beyond its usual error, and divalent YbCl₂ by 0.4, in our tests against measurement. It also puts Yb's filled 4f levels too high, which narrows the gap of a compound of divalent Yb or closes it.", "A partly filled 5f shell has several states in r²SCAN, and a calculation can end in one that is up to 0.1 eV per atom above the lowest, with another gap and another ranking of the magnetic orders. In our tests against measurement, r²SCAN bound trivalent americium too weakly, by about 0.8 eV for each Am atom, and tetravalent by 0.4. So it can make americium divalent where it really isn't.", "The ground state's moments on americium are the spins alone, without the orbital moments that spin–orbit coupling brings. In trivalent americium, the usual kind, the orbital moment cancels the spin, so americium may really have no moment.", "r²SCAN puts the filled 5f levels of americium too high and the empty ones too low, which can close a gap, and then makes its magnetic order unreliable.", "r²SCAN can give a metal moments that are too large, or that the real one lacks, and can choose the wrong order."], "caution": "The crystal's structure or ground state is in some doubt; see the notes after the results.", "values": {"mean_charges_e": {"Yb": 1.78, "Am": 1.78, "Ta": 2.95, "O": -1.38}, "mean_basin_volumes_Å3": {"Yb": 14.1, "Am": 18.9, "Ta": 9.1, "O": 13.5}}, "structure": {"cell": {"a": 5.597, "b": 5.971, "c": 10.015, "beta": 124.95}, "sites": [["Yb", "4e", 0.2424, 0.0491, 0.7311], ["Am", "2a", 0, 0, 0], ["Ta", "2d", 0.5, 0, 0.5], ["O", "4e", 0.1482, 0.0877, 0.2791], ["O", "4e", 0.2409, 0.6636, 0.0416], ["O", "4e", 0.437, 0.2255, 0.0951]], "relaxed_in": "r²SCAN", "starting_structure": "a guess, made by putting other elements into another crystal's structure, with its cell estimated from like compounds, by learned potentials and a fit to DFT's volumes"}, "ground_state": {"method": "r²SCAN", "program": "our DFT code", "energy_above_hull_meV_per_atom": 90, "magnetic_order": "ferromagnetic"}, "notes_on_the_results": {"notes": ["The remaining notes are on the crystal's structure and ground state.", "Another structure of this formula, one built by analogy with a form of Ca₂NdTaO₆, in space group Pc, lies 71 meV per atom below the crystal.", "With an open 4f shell on Yb, the crystal may really have a gap: in our tests r²SCAN left none in NaYbS₂, to which HSE06 gave 2.2 eV.", "Spin–orbit coupling takes the ground state's density of states at the Fermi level from 0.86 to 1.18 per eV per atom. So large a change may come from a sharp peak, and is then unreliable."]}, "run_times": {"this_property": ["Our DFT code, r²SCAN single point with Bader charges (20 atoms, 360 k-points, spin-polarised): 16 min on 32 vCPUs (Intel Xeon)."]}}